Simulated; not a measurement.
{"formula": "Sr7TeI12", "space_group": "R-3", "property": "relaxed structure and formation energy", "method": {"name": "r²SCAN+rVV10", "program": "our DFT code"}, "notes": ["A learned potential took the relaxation's first steps, and DFT finished it. No distortion of lower symmetry was looked for, except any that an order of spins or orbitals brings, so the crystal may be unstable against one.", "The values with spin–orbit coupling rest on a further run, with no atom moved. All the others leave it out. In our tests on six compounds, our DFT code and VASP differed by 0.01 eV per atom on average in the coupling's effect on the formation energy.", "The hull is built from a list of measured and predicted phases of these elements, in the same method. Most of those were relaxed by a learned potential and then loosely by DFT, which in a few left the potential's cell as it was.", "A label such as Sr1 counts that element's sites, in the structure's order.", "The formation energy is relative to fcc Sr (ferromagnetic in r²SCAN+rVV10, unlike the real metal; the moments lower that metal by about 8 meV per Sr atom), trigonal Te and solid I₂.", "Our list of phases has no other structure of this formula, so none was compared.", "The gap of a halide in r²SCAN+rVV10 is typically 25 to 35% too narrow, by our tests.", "With spin–orbit coupling a gap in r²SCAN+rVV10 is usually too narrow, so it needn't be nearer the real one than the gap without."], "caution": "Some of these results are doubtful; see the notes after them.", "structure": {"cell": {"a": 16.708, "c": 11.486}, "sites": [["Sr", "3a", 0, 0, 0], ["Sr", "18f", 0.0477, 0.181, 0.3306], ["Te", "3b", 0, 0, 0.5], ["I", "18f", 0.0276, 0.5888, 0.1631], ["I", "18f", 0.0477, 0.1775, 0.833]], "relaxed_in": "r²SCAN+rVV10", "before_relaxation": {"source": "a calculated one from the Alexandria database", "space_group": "R-3", "cell": {"a": 17.132, "c": 11.745}, "sites": [["Sr", "3a", 0, 0, 0], ["Sr", "18f", 0.0445, 0.1807, 0.3327], ["Te", "3b", 0, 0, 0.5], ["I", "18f", 0.0295, 0.5856, 0.1582], ["I", "18f", 0.0434, 0.17, 0.8285]]}}, "values": {"formation_energy_eV_per_atom": -1.917, "energy_above_hull_meV_per_atom": 37, "cohesive_energy_eV_per_atom": 3.59, "band_gap_eV": 3.9, "gap_is_direct": false, "least_direct_gap_eV": 4.03, "density_g_per_cm3": 4.06, "volume_Å3_per_atom": 46.28, "magnetic_order": "none", "formation_energy_with_spin_orbit_eV_per_atom": -1.9, "band_gap_with_spin_orbit_eV": 3.6, "least_direct_gap_with_spin_orbit_eV": 3.79, "dimensions_of_bonding": 3, "is_polar": false, "nearest_neighbours_Å": {"Sr–I": 3.23, "Sr–Te": 3.34}, "neighbours": {"Sr1": "6 I at 3.28 Å [SrI₆ octahedron]", "Sr2": "5 I at 3.23 to 3.29 Å and 1 Te at 3.34 Å [SrI₅Te octahedron]", "Te": "6 Sr at 3.34 Å", "I1": "3 Sr (1 at 3.23, 1 at 3.26 and 1 at 3.28 Å)", "I2": "3 Sr (1 at 3.27, 1 at 3.28 and 1 at 3.29 Å)"}, "lowest_mixture_of_other_formulas": [{"formula": "SrI2", "space_group": "Pnma", "share_of_atoms": 0.9, "formation_energy_eV_per_atom": -1.944, "structure_is_from": "the Materials Project"}, {"formula": "SrTe", "space_group": "Fm-3m", "share_of_atoms": 0.1, "formation_energy_eV_per_atom": -2.04, "structure_is_from": "the Materials Project"}], "energy_above_that_mixture_meV_per_atom": 37}, "notes_on_the_results": {"notes": ["Through its 6 I, Sr1 shares edges with 6 Sr. Through its 1 Te and 5 I, Sr2 shares edges with 6 Sr, and corners with 3 Sr (Sr–I/Te–Sr 176 to 180°).", "The relaxed crystal is itself among the listed phases, one from Alexandria.", "No moments survive from a start with parallel spins.", "The band gap is indirect, from Γ to the zone-boundary point k = (0.5, 0.5, 0). The least direct gap lies at the zone-boundary point k = (0.5, 0.5, 0). Here k is in the reciprocal axes of the conventional cell.", "Its band edges weren't searched for again with spin–orbit coupling, so its gap with that may be too wide."], "on_the_method": {"known_error": "On compounds with a large volume per atom in our tests, it missed measured formation enthalpies by 0.06 eV per atom and volumes by 1.7% on average. Its competing phases and elements may have used any of our builds. Put on one zero, their energies agreed within 0.13 meV per atom in nine of ten, but about one magnetic run in fifty ended in another state."}}, "run_times": {"relaxation_and_ground_state": ["The learned potential PET-MAD, first guess at the structure, which DFT may not use (20 atoms): 10 s on 4 vCPUs (AMD EPYC).", "Our DFT code, r²SCAN+rVV10 single point (20 atoms, 3×3×3 k-mesh, spin-polarised): 15 s on 16 vCPUs (Intel Xeon).", "Our DFT code, r²SCAN+rVV10 single point (20 atoms, 2×2×2 k-mesh): 20 s on 4 vCPUs (Intel Xeon).", "Our DFT code, r²SCAN+rVV10 relaxation, 2 runs (20 atoms): 18 s (3×3×3 k-mesh, 5 steps) and 22 s (54 k-points, 2 steps) on 16 vCPUs (Intel Xeon).", "Our DFT code, r²SCAN+rVV10 single point with band energies, 2 runs (20 atoms, 3×3×3 k-mesh): 12 s (bands at 15 k-points) and 18 s (bands at 12 k-points) on 16 vCPUs.", "Our DFT code, r²SCAN+rVV10+SOC single point with band energies (20 atoms, 2×2×2 k-mesh, bands at 7 k-points): 73 s on 16 vCPUs (Intel Xeon).", "Together these used 44 vCPU-minutes."]}}